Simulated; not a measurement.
{"formula": "Sr2CaPdPt6B2", "space_group": "R-3m", "property": "optical response and colour of a metal", "method": {"name": "r²SCAN", "program": "dft", "known_error": "In our tests on 21 metals, its reflectance near 633 nm missed the measured one by 4 percentage points in the median, but by 19 to 28 in copper, TiN and AuAl₂, and in an earlier test by 38 in VN."}, "notes": ["The spectrum is that of independent particles, without local fields or spin–orbit coupling. The free electrons' damping isn't calculated, but taken as 0.1 eV. The transitions between bands are smeared by 0.1 eV, and their lifetimes, which would smooth peaks and dips, are left out.", "A reflectance is a flat surface's at normal incidence, and the colour is that of its mirror reflection in daylight. They and ε are means over polarisations. The film is free-standing and has that mean ε, and the sunlight is AM1.5G. The sphere is far smaller than the wavelength, and a value for a range is a mean over photon energy.", "The lowest plasmon is taken as the first energy at which ε₁ rises through zero with an ε₂ under 2, or under 5 if that zero is sharp. The strongest peak of energy loss can lie far higher. Over 8 eV ε₁ often grazes zero, so the plasmon can be many eV wide, and another zero could have counted. Its energy hasn't been tested against measurement."], "structure": {"cell": {"a": 5.545, "c": 23.193}, "sites": [["Sr", "6c", 0, 0, 0.1422], ["Ca", "3a", 0, 0, 0], ["Pd", "3b", 0, 0, 0.5], ["Pt", "18h", 0.1657, 0.8343, 0.3974], ["B", "6c", 0, 0, 0.3317]], "relaxed_in": "r²SCAN", "starting_structure": "a calculated one from the Open Quantum Materials Database"}, "values": {"unscreened_plasma_energy_of_free_electrons_eV": 2.86, "least_unscreened_plasma_energy_over_polarisations_eV": 2.41, "polarisation_of_plasmon_and_onset": "along c", "lowest_plasmon_eV": 21.18, "interband_onset_eV": null, "reflectance_percent": {"450 nm": 45, "550 nm": 53, "633 nm": 62, "650 nm": 63}, "permittivity_at_633_nm": {"ε1": -7.4, "ε2": 16}, "interband_ε2": {"0.5 eV": 46, "0.75 eV": 41, "1 eV": 41, "1.25 eV": 36, "1.5 eV": 37, "2 eV": 15, "3 eV": 11, "5 eV": 5.8}, "plasmonic_quality_−ε1/ε2_at_633_nm": 0.46, "colour_CIELAB": {"L*": 78, "a*": 5, "b*": 9, "C*": 10}, "sunlight_absorbed_by_an_opaque_piece_percent": 41, "daylight_through_a_10_nm_film_percent": 33, "width_of_hyperbolic_range_eV": 0.0, "absorption_of_a_small_sphere_in_water_um2_per_um3": {"400 to 700 nm": 20, "700 to 1350 nm": 4.0}, "mean_interband_ε2_from_800_to_2500_nm": 40}, "ground_state": {"method": "r²SCAN", "program": "dft", "energy_above_hull_meV_per_atom": 0, "magnetic_order": "none"}, "notes_on_the_results": {"notes": ["The free electrons' plasma energy is 2.86 eV (2.4 across c and 3.6 along c). The plasmon is given for light polarised along c, where the crystal conducts best. That polarisation's ε₁ first rises through zero at 1.02 eV, but with an ε₂ of 40 that is too damped to count as a plasmon. The lowest zero that is sharp, or has little loss, is the plasmon at 21.18 eV.", "For light polarised along c, the ε₂ of the transitions between bands is already over 1 at 0.3 eV, the lowest energy that is looked at, so no onset is given. A clear window, in which it stays under 1 just above the plasmon, is looked for only where the plasmon lies under 5 eV.", "At 633 nm, by axis, ε is −4.5 + 17i across c and −13 + 14i along c. Depending on the polarisation, it reflects 57% across c and 71% along c, a contrast of 14 points.", "The absorption of a small sphere of it in water has no strong, clear peak between 0.5 and 5 eV, but rises to 61 μm² per μm³ by 5 eV. The sphere's plasmon needs ε₁ near −3.5 and a small ε₂.", "From 0.41 eV to 1.02 eV, ε₁ is negative for one polarisation and positive for another, and that is the widest of several such stretches. But to count as hyperbolic it has to be larger in size than ε₂ in both, and no such range is 0.05 eV wide. Within that stretch it comes nearest at 0.60 eV, where ε is 18 + 37i across c and −23 + 65i along c."]}, "run_times": {"this_property": ["r²SCAN single point with independent-particle optics (12 atoms, 320 k-points, 194 bands, k·p interpolation between the k-points): 2.9 min on 4 vCPUs (AMD EPYC)."]}}